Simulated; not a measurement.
{"formula": "Ti6IrPt", "space_group": "Pm-3", "property": "relaxed structure and formation energy", "method": {"name": "r²SCAN", "program": "dft", "known_error": "On alloys and other crystals with few anions or none in our tests, it missed measured formation enthalpies by 0.05 eV per atom and volumes by 1.5% on average. Its competing phases and elements may have used one too. Put on one zero, their energies agreed within 0.13 meV per atom in nine of ten, but about one magnetic run in fifty ended in another state."}, "notes": ["A learned potential took the relaxation's first steps, and DFT finished it. No distortion of lower symmetry was looked for, except any that an order of spins or orbitals brings, so the crystal may be unstable against one.", "The values with spin–orbit coupling rest on a further run, with no atom moved and the spins started along c. All the others leave it out.", "The hull is built from a list of measured and predicted phases of these elements, in the same method. Most of those were relaxed by a learned potential and then loosely by DFT, which in a few left the potential's cell as it was.", "In our tests the cohesive energies of 22 transition metals missed by 0.4 eV per atom on average, and a compound carries its elements' errors in proportion.", "The states at the Fermi level are averaged over about 0.1 eV.", "The formation energy is relative to ω-Ti (lower in r²SCAN than its usual form), fcc Ir and fcc Pt.", "Our list of phases has no other structure of this formula, so none was compared."], "caution": "Some of these results are doubtful; see the notes after them.", "structure": {"cell": {"a": 5.018}, "sites": [["Ti", "6f", 0.2488, 0, 0.5], ["Ir", "1a", 0, 0, 0], ["Pt", "1b", 0.5, 0.5, 0.5]], "relaxed_in": "r²SCAN", "before_relaxation": {"source": "a calculated one from the Open Quantum Materials Database", "space_group": "Pm-3", "cell": {"a": 5.009}, "sites": [["Ti", "6f", 0.2497, 0, 0.5], ["Ir", "1a", 0, 0, 0], ["Pt", "1b", 0.5, 0.5, 0.5]]}}, "values": {"formation_energy_eV_per_atom": -0.657, "energy_above_hull_meV_per_atom": 0, "cohesive_energy_eV_per_atom": 5.77, "band_gap_eV": 0.0, "states_at_fermi_level_per_eV_per_atom": 0.74, "unenhanced_sommerfeld_coefficient_mJ_per_K2_per_mol_of_atoms": 1.75, "density_g_per_cm3": 8.86, "volume_Å3_per_atom": 15.8, "magnetic_order": "ferrimagnetic", "kind_of_order_is_decided_in_this_method": true, "net_moment_μB_per_formula_unit": 0.8, "formation_energy_with_spin_orbit_eV_per_atom": -0.665, "band_gap_with_spin_orbit_eV": 0.0, "states_at_fermi_level_with_spin_orbit_per_eV_per_atom": 0.76, "dimensions_of_bonding": 3, "is_polar": false, "nearest_neighbours_Å": {"Ti–Ti": 2.5, "Ti–Ir": 2.8, "Ti–Pt": 2.81}, "neighbours": {"Ti": "10 Ti (1 at 2.50, 1 at 2.52 and 8 at 3.07 Å), 2 Ir at 2.80 Å and 2 Pt at 2.81 Å", "Ir": "12 Ti at 2.80 Å [icosahedron]", "Pt": "12 Ti at 2.81 Å [icosahedron]"}, "lowest_mixture_of_other_formulas": [{"formula": "Ti3Ir", "space_group": "Pm-3n", "share_of_atoms": 0.5, "formation_energy_eV_per_atom": -0.614, "structure_is_from": "the Materials Project"}, {"formula": "Ti3Pt", "space_group": "Pm-3n", "share_of_atoms": 0.5, "formation_energy_eV_per_atom": -0.694, "structure_is_from": "the Materials Project"}], "energy_above_that_mixture_meV_per_atom": -3}, "notes_on_the_results": {"notes": ["The relaxed crystal is itself among the listed phases, one from OQMD.", "DFT often gives a metal weak moments that the real one lacks, so this one's may not be real."]}, "run_times": {"relaxation_and_ground_state": ["The learned potential PET-MAD, first guess at the structure, which DFT may not use (8 atoms): 9 s on 4 vCPUs (AMD EPYC).", "r²SCAN single point, 5 runs (8 atoms): from 7 s (432 k-points, light settings) to 29 s (432 k-points, spin-polarised, light settings) on 4 vCPUs (AMD EPYC), summing to 87 s.", "r²SCAN single point, 3 runs (spin-polarised): from 15 s (8 atoms, 686 k-points) to 21 s (16 atoms, 6×6×6 k-mesh, light settings) on 16 vCPUs (AMD EPYC), summing to 55 s.", "r²SCAN relaxation (8 atoms, 432 k-points, spin-polarised, 5 steps): 13 s on 16 vCPUs (AMD EPYC).", "r²SCAN single point, 3 runs (spin-polarised, light settings): from 42 s (16 atoms, 216 k-points) to 58 s (8 atoms, 432 k-points) on 16 vCPUs (AMD EPYC), summing to 2.6 min.", "r²SCAN single point, 2 runs (8 atoms, 432 k-points, spin-polarised, light settings): 96 to 97 s each on 4 vCPUs (AMD EPYC).", "r²SCAN single point with band energies (8 atoms, 686 k-points, bands at 399 k-points, spin-polarised): 27 s on 16 vCPUs (AMD EPYC).", "r²SCAN single point with density of states (8 atoms, 128 k-points, 1,024-point k-mesh for the density of states, spin-polarised): 13 s on 16 vCPUs (AMD EPYC).", "r²SCAN+SOC single point with density of states (8 atoms, 128 k-points, 1,024-point k-mesh for the density of states): 94 s on 16 vCPUs (AMD EPYC).", "Together these used 1.9 vCPU-hours."]}}